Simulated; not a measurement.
{"formula": "V1.5Sb0.5O5", "space_group": "C2/c", "property": "random alloy", "of": {"alloy": "(V1-xSbx)2O5", "x": 0.25}, "method": {"name": "r²SCAN on a special quasirandom cell of 112 atoms, at 0 K and without the entropy of mixing; the gap is HSE06's without spin–orbit coupling, self-consistent on one k-point, plus what a dense mesh adds in the end members, and with degenerate band edges averaged", "program": "The DFT code, and icet 4.0 for the arrangement", "known_error": "In our tests on seven alloys with a gap and no moments, whose interaction parameters were between 0 and 0.25 eV, those lay 0.03 eV from measured or fitted values on average, usually above."}, "notes": ["The formation energy is relative to bcc V, rhombohedral Sb and O₂ molecules.", "The V₂O₅ on the hull lies 12 meV per atom below a measured form, which is in space group Pmmn (COD 2020756)."], "values": {"band_gap_eV": null, "end_members_gaps_in_this_structure_eV": {"V2O5": 2.64, "Sb2O5": 2.34}, "mixing_energy_meV_per_atom": 1.1, "interaction_parameter_eV_per_shared_site": 0.02, "formation_energy_eV_per_atom": -2.174, "density_g_per_cm3": 4.87, "volume_Å3_per_atom": 10.58, "volume_above_vegards_law_percent": 0.5}, "structure": {"cell": {"a": 12.145, "b": 4.696, "c": 5.336, "beta": 103.26}, "sites": [[{"V": 0.75, "Sb": 0.25}, "8f", 0.1406, 0.2458, 0.2576], ["O", "4e", 0, 0.1073, 0.25], ["O", "8f", 0.108, 0.4355, 0.9782], ["O", "8f", 0.2025, 0.0718, 0.6304]], "relaxed_in": "r²SCAN", "starting_structure": "one between the relaxed V2O5 and Sb2O5, both begun in the structure of V2O5, which is a calculated one from the Materials Project"}, "ground_state": {"method": "r²SCAN", "program": "dft", "energy_above_hull_meV_per_atom": 55}, "notes_on_the_results": {"notes": ["Its gap in HSE06 has no value. Taken as they stand, this cell's levels give 2.95 eV, but that is 0.4 eV above the line between the end members' gaps, and so small a cell probably lacks the clusters that would narrow it.", "Among measured and predicted phases the hull is of VSbO5 (C2/c) and V2O5 (P4/n), and lies 54 meV per atom below the end members in this structure, from which the mixing energy is taken.", "The structure is the supercell's average, in V2O5's symmetry, and the atoms lie up to 0.27 Å from its sites. A learned potential took the relaxation's first steps, and DFT finished it."]}, "run_times": {"this_property": ["The learned potential PET-OMat, first guess at the structure, which DFT may not use (14 atoms): 9 s on 4 vCPUs (AMD EPYC).", "r²SCAN single point, 2 runs (14 atoms): 13 s (280 k-points) and 14 s (64 k-points, spin-polarised) on 4 vCPUs (AMD EPYC).", "r²SCAN relaxation (14 atoms, 64 k-points, 7 steps): 11 s on 4 vCPUs (AMD EPYC).", "r²SCAN single point with band energies (14 atoms, 64 k-points, bands at 149 k-points): 7 s on 16 vCPUs (AMD EPYC).", "r²SCAN single point with band energies, 2 runs (14 atoms, 64 k-points): 7 s (bands at 20 k-points) and 8 s (bands at 27 k-points) on 4 vCPUs (AMD EPYC).", "The learned potential PET-MAD, first guess at the structure, which DFT may not use (14 atoms): 11 s on 4 vCPUs (AMD EPYC).", "r²SCAN single point, 5 runs (14 atoms): from 10 s (64 k-points) to 15 s (240 k-points) on 4 vCPUs (AMD EPYC), summing to 63 s.", "r²SCAN relaxation, 2 runs: 8 s (14 atoms, 60 k-points, 7 steps) and 76 s (112 atoms, 2×2×2 k-mesh, 8 steps) on 16 vCPUs (AMD EPYC).", "r²SCAN relaxation, 2 runs (14 atoms): 10 s (48 k-points, 2 steps) and 19 s (60 k-points, 8 steps) on 4 vCPUs (AMD EPYC).", "r²SCAN single point with band energies, 2 runs: 8 s (14 atoms, 60 k-points, bands at 135 k-points) and 27 s (112 atoms, 1 k-point, bands at 5 k-points) on 16 vCPUs (AMD EPYC).", "r²SCAN single point with band energies, 3 runs (14 atoms): from 6 s (8 k-points, bands at 7 k-points) to 12 s (60 k-points, bands at 15 k-points) on 4 vCPUs (AMD EPYC), summing to 25 s.", "The learned potential PET-MAD, relaxations of the shaken end members, with the choice of their supercell (112 atoms): 45 s on 4 vCPUs (AMD EPYC).", "HSE06 single point with band energies, 4 runs (14 atoms, bands at 7 k-points): from 15 s (8 k-points) to 29 s (100 k-points) on 16 vCPUs (AMD EPYC), summing to 84 s.", "icet and the learned potential PET-MAD, search for a special quasirandom structure, and its relaxation to start DFT from (112 atoms): 1.8 min on 4 vCPUs (AMD EPYC).", "r²SCAN+SOC single point with band energies, 2 runs (14 atoms, 8 k-points, bands at 7 k-points): 13 to 15 s each on 4 vCPUs (AMD EPYC).", "HSE06 single point with unfolded bands (112 atoms, 1 k-point, bands at 4 k-points): 27 min on 16 vCPUs (AMD EPYC).", "Together these used 8.6 vCPU-hours.", "Its runs, timed or not, include those on its pure end members."]}}